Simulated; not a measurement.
{"property": "capture of carriers at a defect's level", "host": "Hf₀.₅Zr₀.₅O₂ in hafnia's polar orthorhombic form, with Hf and Zr in alternate (001) planes", "formula": "HfZrO4", "space_group": "Pc", "defect": "Al on a site of Hf next to N on a site of O", "symbol": "Al_Hf–N_O", "level": "(-1/-2)", "lies_on": "site 2 of O's 4 kinds (2 Hf and 1 Zr at a mean 2.11 Å in the crystal)", "method": "Every value is calculated by DFT, and not measured, in our plane-wave PAW DFT code. Each is under its method's name: the screened hybrid HSE06; DD-r²SCAN, which is r²SCAN with a share of 1/ε∞ = 0.205 of unscreened exact exchange; the middle-range hybrid HISS; or plain r²SCAN, whose gap is too narrow. The cell has 144 sites, on r²SCAN's lattice, with one mean-value k-point and smooth cutoffs centred on 510 eV (HSE06 and HISS) and 540 eV (DD-r²SCAN and r²SCAN). Each charge's start came from a search of many sites, shapes and spins in r²SCAN and HSE06, on an earlier build. HSE06 relaxed those starts. To find two states that a downhill path joins, one charge's structure is then given the other charge and relaxed. Each method relaxed both states at those spins, and followed each along the line through the minima, with closed shells kept unpolarised. Lower electronic states were searched for at both minima's structures, and not at the other points. The points take a looser SCF tolerance than the default, which moved a test's energy by under 0.2 meV. Where the carrier leaves its orbital on the defect, the difference of the two curves is extended as a straight line. Levels have Kumagai and Oba's correction (Phys. Rev. B 89, 195205), and count from that method's own band edges. The ions beyond the cell are added, as a second vibration that a point charge displaces, to the relaxation energies, Huang–Rhys factors, light, barriers and cross-sections. Cross-sections follow Alkauskas, Yan and Van de Walle (Phys. Rev. B 90, 075202), on each method's anharmonic curves. All take HSE06's electron–phonon coupling with the bands within 26 meV of the edge, uncorrected for the cell's charge, and a point charge's Sommerfeld factor at HSE06's harmonic mean mass. That analysis is by our own code. There is no spin–orbit coupling, dispersion term, vibrational entropy or narrowing of the gap by vibrations.", "lab_check": {"result": "This kind missed most of the marks that were set before it was compared with measurements. Only its levels passed. The figures are HSE06's, mostly for Si, Ge and GaN, and no gate oxide or silicon nitride was checked.", "levels": "Passed in HSE06 and DD-r²SCAN, and missed in the other two. 55 of 57 were found, and missed by 0.13 eV on average (10% of the gap), and by up to 0.67. DD-r²SCAN's missed by 0.13, HISS's by 0.18 and r²SCAN's by 0.28. Differences within a host missed by 0.14 eV, which is 90% of their mean size, though those over 0.2 eV had the right sign in 93% of pairs. The only three in oxides (Ga₂O₃ and ZnO) were all about 0.4 eV too shallow (34 to 71% of their depth). HSE06's gaps of GaN and AlN are 8% too narrow, and the other hybrids' 5 to 16% too wide. Oxides' gaps may be further off.", "relaxation_energies": "Missed. 20 were too large by 0.17 eV on average (53% of the measured mean), as an offset and not a factor, and the other hybrids' were larger still. In GaN about 0.07 eV of that comes from how the measured ones are defined. Changes within a host were good to 28%, and those over 0.1 eV had the right sign in 96% of pairs. Ten phonon energies were 37% too low, largely as they leave out the ions beyond the cell.", "light": "Missed. All 16 energies were too low, by 0.45 eV on average (17%; DD-r²SCAN's missed by 12% and HISS's by 11%) and by up to 1.3 in ZnO, though changes over 0.2 eV within a host all had the right sign. Ten widths in GaN were within 11% on average, but their order was unreliable.", "cross_sections": "Missed badly. 30 of 44 got a value. The 16 that release under three times their relaxation energy were off by a median factor of 10, and by up to 10⁵. The other 14 were off by a median factor of about 6,000, and by up to 10¹⁰ or more, nearly all too low, as were all 7 at attractive centres.", "barriers": "Missed. The cross-sections' own had a value for only 11, which missed by 0.02 eV on average, or as much as their size. Of the 16 classical barriers on the curves, 8 were under 0.1 eV, and the rest were 0.12 to 2.3 eV. So a high barrier or a small cross-section here doesn't show that the real capture is slow."}, "known_error": "A random sample, of 69 levels of 25 defects, was repeated in HSE06 in a cell about twice as large, at one k-point. In gaps over 2 eV the levels moved by 0.3% of the gap on average, the relaxation energies by 1.5% of their mean and the barriers by 5% of theirs. In narrower gaps those were 1.3%, 7% and 27%, the last mostly in a few cases. Cross-sections typically moved under twofold, but at worst by over 10⁵ (in Ge). By the later, fuller set of those repeats, about one in nine distances between the minima, and one in seven Huang–Rhys factors, moved by 10% or more. Searching 26 crossings in all coordinates changed their barriers by about 20% of their mean, and lowered 5 by over 0.1 eV. In a small cell, VASP's HSE06 repeated 172 sums of the two relaxation energies to 0.3% of their mean in the wider gaps, and to 0.5% in the narrower. In one more it ended in another electronic state, and was 55% higher. A barrier that rests on an extended curve is rough. Searching 61 defects again, with three times the random moves, found a lower state at 7 of their 183 stable charges (4%).", "definitions": "Q is the mass-weighted distance along the straight line from the higher charge's minimum (x = 0) to the lower's (x = 1). A charge's relaxation energy is its energy at the other's structure above its own minimum. Its phonon energy is from the cell's curvature along Q about that minimum, and its Huang–Rhys factor counts the phonons in its relaxation. A barrier on the curves is the least classical energy at which the two states meet, with the carrier at its band's edge. Tunnelling or a crossing off the line can make a real activation energy far lower, and a repulsive centre's field adds to it. Marcus's is (released − λ)²/4λ, for the mean relaxation energy λ, where the two are within twofold. A capture is inverted if it releases more than the final charge's relaxation energy. Light's energies are vertical ones, between the level and that band's edge. They're given where they lie in the gap and both charges keep the carrier on the defect, and don't show that it glows. A width is at half height, for a Gaussian. It takes one vibration along the line for all those in the cell, and so is narrower than they would give wherever soft and stiff ones both take part. A cross-section is for direct capture by many phonons alone, into one final structure, and is the coefficient over √(3kT/m), with the density-of-states mass. It leaves out capture through excited or hydrogen-like states, other vibrations, Auger capture and light, so a real one can be far larger. The carrier is taken to be in its band, though many oxides trap holes by themselves. A host's atom between the sites, with an empty site beside it, has sometimes just swung aside by about 1 Å, with its bonds whole. A small v is a vacancy.", "notes_with_values_in_HSE06_unless_they_name_another_method": ["In this host HSE06 traps a hole with no defect, about 0.35 eV from its band's edge. So a defect binds one only by as much as its level is deeper than that.", "Some of these results are doubtful; see the notes after them."], "band_gap_eV": {"HSE06": 5.62, "DD-r²SCAN": 6.33, "HISS": 6.49, "r²SCAN": 4.47}, "level_above_valence_band_eV": {"HSE06": 2.75, "DD-r²SCAN": 3.23, "HISS": 3.49, "r²SCAN": 2.02}, "distance_between_the_minima_u½Å": {"HSE06": 2.97, "DD-r²SCAN": 2.99, "HISS": 2.97, "r²SCAN": 2.84}, "longest_move_of_an_atom_Å": {"HSE06": 0.21, "DD-r²SCAN": 0.21, "HISS": 0.21, "r²SCAN": 0.2}, "part_of_each_relaxation_energy_from_ions_beyond_the_cell_eV": 0.29, "states": [{"charge": -1, "net_spin_μB": 1, "structure_in_HSE06": "One Al lies on a 7-fold site of Hf, with 5 O at 1.92 to 2.05 Å and 1 N at 1.97 Å. One N lies on a 3-fold site of O, with 1 Al at 1.97 Å, 1 Hf at 2.23 Å, 1 Zr at 2.25 Å and 4 O at 2.63 to 2.88 Å. Those two atoms are 1.97 Å apart.", "relaxation_energy_eV": {"HSE06": 1.37, "DD-r²SCAN": 1.43, "HISS": 1.5, "r²SCAN": 1.24}, "phonon_energy_meV": {"HSE06": 32, "DD-r²SCAN": 32, "HISS": 33, "r²SCAN": 31}, "Huang_Rhys_factor": {"HSE06": 38.0, "DD-r²SCAN": 39.0, "HISS": 40.0, "r²SCAN": 34.0}}, {"charge": -2, "net_spin_μB": 0, "structure_in_HSE06": "One Al lies on a 7-fold site of Hf, with 5 O at 1.91 to 2.13 Å and 1 N at 1.94 Å. One N lies on a 3-fold site of O, with 1 Al at 1.94 Å, 1 Zr at 2.01 Å and 1 Hf at 2.09 Å. Those two atoms are 1.94 Å apart.", "relaxation_energy_eV": {"HSE06": 1.37, "DD-r²SCAN": 1.41, "HISS": 1.46, "r²SCAN": 1.27}, "phonon_energy_meV": {"HSE06": 35, "DD-r²SCAN": 35, "HISS": 36, "r²SCAN": 34}, "Huang_Rhys_factor": {"HSE06": 35.0, "DD-r²SCAN": 36.0, "HISS": 36.0, "r²SCAN": 32.0}}], "electron_capture": {"reaction": "Al_Hf–N_O(-1) + e⁻ → Al_Hf–N_O(-2)", "centre": "repulsive", "energy_released_eV": {"HSE06": 2.87, "DD-r²SCAN": 3.1, "HISS": 3.0, "r²SCAN": 2.45}, "Marcus's_barrier_eV": {"HSE06": 0.41, "DD-r²SCAN": 0.5, "HISS": 0.39, "r²SCAN": 0.28}, "emitted_light_eV": {"HSE06": 1.5, "DD-r²SCAN": 1.69, "HISS": 1.54, "r²SCAN": 1.18}, "its_width_at_0_K_eV": {"HSE06": 0.55, "DD-r²SCAN": 0.56, "HISS": 0.57, "r²SCAN": 0.53}, "absorbed_light_that_frees_the_carrier_eV": {"HSE06": 4.24, "DD-r²SCAN": 4.52, "HISS": 4.5, "r²SCAN": 3.69}, "direct_multiphonon_cross_section_at_300_K_cm²": {"HSE06": 2.9e-22, "DD-r²SCAN": 2.2e-23, "HISS": 3.1e-22, "r²SCAN": 1.3e-20}, "its_range_among_the_hybrids_in_decades": 1.1, "in_HSE06": {"coupling_eV_per_u½Å": 0.0088, "coupling_taken_at": "Al_Hf–N_O(-2)", "Sommerfeld_factor_at_300_K": 0.015, "coefficient_at_300_K_cm³_per_s": 2.5e-15, "cross_section_cm²": {"150 K": 8.5e-24, "450 K": 4e-21}, "its_activation_energy_near_300_K_eV": 0.16}}, "hole_capture": {"reaction": "Al_Hf–N_O(-2) + h⁺ → Al_Hf–N_O(-1)", "centre": "attractive", "energy_released_eV": {"HSE06": 2.75, "DD-r²SCAN": 3.23, "HISS": 3.49, "r²SCAN": 2.02}, "barrier_rests_on_an_extended_curve_in": "HSE06", "Marcus's_barrier_eV": {"HSE06": 0.35, "DD-r²SCAN": 0.58, "HISS": 0.68, "r²SCAN": 0.12}, "emitted_light_eV": {"HSE06": 1.38, "DD-r²SCAN": 1.81, "HISS": 1.99, "r²SCAN": 0.78}, "its_width_at_0_K_eV": {"HSE06": 0.56, "DD-r²SCAN": 0.58, "HISS": 0.6, "r²SCAN": 0.53}, "absorbed_light_that_frees_the_carrier_eV": {"HSE06": 4.12, "DD-r²SCAN": 4.64, "HISS": 4.96, "r²SCAN": 3.29}, "doubts_on_the_cross_section": "An attractive centre often captures much faster through its hydrogen-like states.", "direct_multiphonon_cross_section_at_300_K_cm²": {"HSE06": 3.1e-17, "DD-r²SCAN": 1.2e-19, "HISS": 2.4e-20, "r²SCAN": 1.1e-14}, "its_range_among_the_hybrids_in_decades": 3.1, "in_HSE06": {"coupling_eV_per_u½Å": 0.031, "coupling_taken_at": "Al_Hf–N_O(-1)", "Sommerfeld_factor_at_300_K": 18.0, "coefficient_at_300_K_cm³_per_s": 2.3e-10, "cross_section_cm²": {"150 K": 9.9e-18, "450 K": 1.1e-16}, "its_activation_energy_near_300_K_eV": 0.07}}, "agreement_between_methods": {"the_level_lies": {"in the gap's lower half": "HSE06 and r²SCAN", "in the gap's upper half": "DD-r²SCAN and HISS"}, "the_lower_barrier_on_the_curves_is": {"the hole's": "HSE06 and r²SCAN", "the electron's": "DD-r²SCAN and HISS"}, "the_electron's_capture_is": {"inverted": "HSE06, DD-r²SCAN, HISS and r²SCAN"}, "the_hole's_capture_is": {"inverted": "HSE06, DD-r²SCAN, HISS and r²SCAN"}, "range_of_λ_among_the_hybrids_as_percent_of_its_mean": 8}, "atoms_in_HSE06": {"orbital_that_takes_the_carrier": "By Löwdin's projections at x = 0.5 and one k-point, which can make like atoms differ, it has 66% on N1 (mostly p) and 7% on Zr1 (mostly d), and 1% on the half of the atoms that is furthest from the defect.", "bonds_and_near_distances_that_change_most_Å_from_-1_to_-2": ["O10–Zr1 2.336 → 2.599", "Zr1–N1 2.248 → 2.014", "Zr1–O8 2.161 → 2.329", "Hf1–N1 2.229 → 2.088", "O4–Al1 2.028 → 2.129", "O9–Hf1 2.319 → 2.409"], "columns": "atom | place at x = 0, in Å from the defect's middle | move to x = 1, in Å | moments at x = 0 and 1, in μB | Bader charges likewise", "nearest_atoms": ["Al1 | 0.53 -0.71 0.43 | -0.05 0.08 -0.04 | 0.02 0.00 | 2.57 2.56", "N1 | -0.53 0.71 -0.43 | -0.07 0.02 -0.04 | 0.75 0.00 | -1.40 -1.84", "O1 | 0.86 0.24 2.06 | 0.00 0.01 -0.02 | 0.01 0.00 | -1.45 -1.46", "O2 | 2.06 0.24 -0.41 | 0.00 0.03 -0.04 | 0.02 0.00 | -1.44 -1.45", "O3 | -0.95 -1.72 1.37 | -0.02 0.01 -0.01 | 0.00 0.00 | -1.45 -1.45", "O4 | 1.61 -2.06 1.50 | 0.00 0.00 -0.01 | 0.00 0.00 | -1.44 -1.42", "O5 | 1.26 -2.03 -0.96 | -0.02 0.03 -0.01 | 0.00 0.00 | -1.46 -1.46", "Hf1 | -2.28 1.90 0.27 | 0.07 -0.06 -0.01 | 0.02 0.00 | 2.73 2.69", "Zr1 | -0.01 1.88 -2.29 | -0.04 -0.12 0.17 | 0.03 0.00 | 2.69 2.62", "O6 | -3.18 0.25 -0.49 | -0.11 0.01 0.00 | 0.04 0.00 | -1.37 -1.38", "O7 | -1.26 3.25 -1.01 | -0.01 0.03 0.01 | 0.01 0.00 | -1.40 -1.40", "O8 | -1.04 3.28 -3.56 | -0.01 0.00 0.01 | 0.00 0.00 | -1.39 -1.40", "O9 | -3.90 2.93 -1.03 | -0.01 0.01 -0.02 | 0.00 0.00 | -1.39 -1.39", "O10 | 1.61 2.96 -3.58 | 0.05 0.05 -0.04 | 0.00 0.00 | -1.39 -1.38"]}, "curves_in_HSE06": {"columns": "x | Q in u½Å | the cell's energy in eV above its own minimum, of Al_Hf–N_O(-1) | of Al_Hf–N_O(-2). Brackets mark a point that the curve leaves out, as one charge's electrons are changing their state there or before it, and a dash one that wasn't obtained.", "points": ["-1.50 | -4.45 | 2.622 | 6.107", "-1.12 | -3.33 | 1.415 | 4.442", "-0.74 | -2.21 | 0.608 | 3.066", "-0.36 | -1.07 | 0.141 | 1.928", "0.00 | 0.00 | 0.000 | 1.082", "0.25 | 0.74 | 0.066 | 0.628", "0.50 | 1.49 | 0.267 | 0.290", "0.75 | 2.23 | 0.605 | 0.075", "1.00 | 2.97 | 1.086 | 0.000", "1.34 | 4.00 | 1.988 | 0.159", "1.66 | 4.94 | (3.022) | 0.624", "1.97 | 5.85 | (3.956) | 1.426", "2.27 | 6.75 | – | 2.629"]}, "host_crystal": {"primitive_cell_Å": ["0.0000 5.0511 0.0000", "-0.0077 0.0000 5.0781", "5.2654 0.0000 -0.0080"], "supercell_matrix": [[-2, 1, -1], [1, -2, -1], [-1, -2, 1]], "nearest_image_Å": 12.5, "means_over_directions_in_r²SCAN": {"optical_permittivity": 4.88, "static_permittivity": 23.6, "mean_longitudinal_optical_phonon_meV": 83}, "masses_of_one_band_and_valley_in_HSE06": {"electron": {"density_of_states": 1.8, "harmonic_mean": 1.8}, "hole": {"density_of_states": 2.5, "harmonic_mean": 1.7}}}, "notes_on_the_results": {"notes_with_values_in_HSE06_unless_they_name_another_method": ["Al_Hf–N_O(-1) is never the lowest charge (a negative U), by at least 0.02 eV: +1 and -2 are equal at 2.45 eV from the valence band's edge, though their lowest states and its own aren't all on one kind of site.", "This Al_Hf–N_O(-2) lies 0.31 eV above the lowest that was found at that charge, which lies on site 4 of O's 4 kinds (2 Hf and 2 Zr at a mean 2.19 Å in the crystal). The level between the two charges' lowest states, which needs a change of site, is at 2.44 eV from the valence band's edge.", "In the search for starts this pair at -2 lay above its separated parts at every Fermi level, so there it isn't bound, and would last only while they can't move."]}, "run_times": ["HSE06 relaxation and search for lower electronic states in our DFT code, 4 runs (144 atoms): 33 to 61 s each on one H100.", "HSE06 in our DFT code: both charges' relaxations, the points of both curves, and the searches for lower electronic states (144 atoms): 249 s on one H100.", "HSE06 relaxation of the perfect supercell, and band edges in the primitive cell, in our DFT code (144 atoms): 24 s on one H200.", "HSE06 electron–phonon couplings with the band edges in our DFT code (144 atoms): 165 s on one H100.", "DD-r²SCAN in our DFT code: both charges' relaxations, the points of both curves, and the searches for lower electronic states (144 atoms): 334 s on one H100.", "DD-r²SCAN relaxation of the perfect supercell, and band edges in the primitive cell, in our DFT code (144 atoms): 24 s on one H200.", "HISS in our DFT code: both charges' relaxations, the points of both curves, and the searches for lower electronic states (144 atoms): 360 s on one H100.", "HISS relaxation of the perfect supercell, and band edges in the primitive cell, in our DFT code (144 atoms): 34 s on one H200.", "r²SCAN in our DFT code: both charges' relaxations, the points of both curves, and the searches for lower electronic states (144 atoms): 811 s on 32 vCPUs (Intel Xeon 6975P-C).", "r²SCAN relaxation of the perfect supercell, and band edges in the primitive cell, in our DFT code (144 atoms): 17 s on 32 vCPUs (AMD EPYC)."]}